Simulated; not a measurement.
{"formula": "Dy2W3O12", "space_group": "C2/c", "property": "relaxed structure and formation energy", "method": {"name": "r²SCAN", "program": "our DFT code", "known_error": "On compounds of trivalent lanthanides with 4f in the core in our tests, it missed measured volumes by 1.5% and five formation enthalpies by 0.1 eV per atom on average. Its competing phases and elements may have used one too. Put on one zero, their energies agreed within 0.13 meV per atom in nine of ten, but about one magnetic run in fifty ended in another state."}, "notes": ["A learned potential took the relaxation's first steps, and DFT finished it. No distortion of lower symmetry was looked for, except any that an order of spins or orbitals brings, so the crystal may be unstable against one.", "The values with spin–orbit coupling rest on a further run, with no atom moved. All the others leave it out. In our tests on six compounds, our DFT code and VASP differed by 0.01 eV per atom on average in the coupling's effect on the formation energy.", "The hull is built from a list of measured and predicted phases of these elements, in the same method. Most of those were relaxed by a learned potential and then loosely by DFT, which in a few left the potential's cell as it was.", "A label such as W1 counts that element's sites, in the structure's order.", "The formation energy is relative to hcp Dy (taken without spin, though weak 5d moments would lower that metal by about 20 meV per atom in r²SCAN with 4f frozen), bcc W and O₂ molecules.", "Our list of phases has no other structure of this formula, so none was compared.", "Dy is calculated as trivalent, with its 4f electrons held in the core, so their moment and levels are left out. Its PAW file is pslibrary's, regenerated with an added f projector that was set by agreement with VASP.", "Holding 4f in the core leaves false steps in formation energy from one lanthanide to the next. In our tests against measurement, and relative to La₂O₃, the sesquioxides in plain r²SCAN are bound too weakly by 0.4 eV for each Pr, 0.25 for Nd and 0.1 for Sm, and too strongly by up to 0.1 for Tb to Er and 0.2 for Tm. Gd's and Lu's, with 4f in the valence, are 0.15 and 0.2 too weak on that scale. The steps are smaller in alloys. The energy above the hull mostly cancels these steps. A frozen 4f shell overstates the lanthanides' contraction. In our r²SCAN tests against measured cells, insulators' volumes were typically 2% too large with Pr or Nd and 1 to 2% too small with Dy to Tm, against 0.5% too large with Y, La or Lu.", "The gap in r²SCAN is usually too narrow, but the 4f levels that are left out, above all Pr's and Tb's, can really lie inside a wide gap, and make the real one narrower still.", "Its values with spin–orbit coupling are our DFT code's without it, plus the changes that VASP finds in r²SCAN, since our DFT code can't add it with our PAW files that hold 4f electrons in the core."], "structure": {"cell": {"a": 7.581, "b": 11.285, "c": 11.287, "beta": 109.21}, "sites": [["Dy", "8f", 0.1658, 0.1232, 0.0922], ["W", "4e", 0, 0.8684, 0.25], ["W", "8f", 0.1467, 0.3913, 0.5534], ["O", "8f", 0.0527, 0.2817, 0.441], ["O", "8f", 0.0613, 0.4625, 0.9217], ["O", "8f", 0.1339, 0.048, 0.458], ["O", "8f", 0.1296, 0.2086, 0.8931], ["O", "8f", 0.1692, 0.0404, 0.7203], ["O", "8f", 0.2239, 0.3172, 0.7017]], "relaxed_in": "r²SCAN", "before_relaxation": {"source": "a calculated one from the Materials Project", "space_group": "C2/c", "cell": {"a": 7.76, "b": 11.477, "c": 11.409, "beta": 109.48}, "sites": [["Dy", "8f", 0.165, 0.1232, 0.0928], ["W", "4e", 0, 0.8682, 0.25], ["W", "8f", 0.1467, 0.3935, 0.5501], ["O", "8f", 0.0514, 0.2815, 0.4388], ["O", "8f", 0.0678, 0.4614, 0.9263], ["O", "8f", 0.1304, 0.0506, 0.46], ["O", "8f", 0.1311, 0.2084, 0.8948], ["O", "8f", 0.169, 0.0397, 0.7204], ["O", "8f", 0.2208, 0.3208, 0.7019]]}}, "values": {"formation_energy_eV_per_atom": -2.882, "energy_above_hull_meV_per_atom": 0, "band_gap_eV": 4.18, "gap_is_direct": false, "least_direct_gap_eV": 4.25, "density_g_per_cm3": 7.78, "volume_Å3_per_atom": 13.41, "magnetic_order_without_4f_moments": "none", "formation_energy_with_spin_orbit_eV_per_atom": -2.86, "band_gap_with_spin_orbit_eV": 4.13, "least_direct_gap_with_spin_orbit_eV": 4.19, "dimensions_of_bonding": 3, "is_polar": false, "nearest_neighbours_Å": {"W–O": 1.75, "Dy–O": 2.3}, "neighbours": {"Dy": "8 O at 2.30 to 2.42 Å [distorted DyO₈ triangular dodecahedron]", "W1": "4 O (2 at 1.76 and 2 at 1.81 Å) [WO₄ tetrahedron, angles 104 to 123°]", "W2": "5 O (4 at 1.75 to 1.87 and 1 at 2.17 Å)", "O1, O5 and O6": "1 W at 1.75 to 1.79 Å and 1 Dy at 2.30 to 2.38 Å", "O2": "2 W at 1.87 and 2.17 Å and 1 Dy at 2.34 Å", "O3 and O4": "1 W at 1.81 to 1.84 Å and 2 Dy at 2.31 to 2.42 Å"}, "shortest_distances_of_other_pairs_Å": {"W–W": 3.26, "Dy–W": 3.62, "Dy–Dy": 3.87}, "lowest_mixture_of_other_formulas": [{"formula": "Dy2WO6", "space_group": "P2/c", "share_of_atoms": 0.529, "formation_energy_eV_per_atom": -3.351, "structure_is_from": "the Materials Project"}, {"formula": "WO3", "space_group": "P-1", "share_of_atoms": 0.471, "formation_energy_eV_per_atom": -2.313, "structure_is_from": "the Materials Project"}], "energy_above_that_mixture_meV_per_atom": -19}, "measured": ["Measured: density 7690 kg/m³.", "Measured: formation enthalpy -4636 kJ/mol, or -2.826 eV/atom (298 K).", "Measured: formation enthalpy -4636 kJ/mol (298 K).", "Measured: volume 13.48 Å³/atom (diffraction)."], "notes_on_the_results": {"notes": ["Through its 8 O, Dy shares edges with 2 Dy and 1 W, and corners with 7 W. Through its 4 O, W1 shares corners with 6 Dy. Through its 5 O, W2 shares edges with 1 Dy and 1 W, and corners with 4 Dy.", "The relaxed crystal is itself among the listed phases, one from the Materials Project, and the Materials Project or the COD lists a sample in its space group.", "No moments survive from a start with parallel spins.", "The band gap is indirect, from a point near k = (0.22, 1, 0.11) to Γ. The least direct gap lies at Γ. Here k is in the reciprocal axes of the conventional cell.", "In VASP's r²SCAN, the gap with spin–orbit coupling is 4.13 eV, against 4.18 eV without it."]}, "run_times": {"relaxation_and_ground_state": ["The learned potential PET-OMat, first guess at the structure, which DFT may not use (34 atoms): 9 s on 4 vCPUs (Intel Xeon).", "Our DFT code, r²SCAN single point, 2 runs (34 atoms): 12 s (24 k-points, spin-polarised) and 26 s (96 k-points) on 16 vCPUs (AMD EPYC).", "Our DFT code, r²SCAN relaxation (34 atoms, 24 k-points, 7 steps): 18 s on 16 vCPUs (AMD EPYC).", "Our DFT code, r²SCAN single point with band energies, 3 runs (34 atoms, 24 k-points): from 11 s (bands at 10 k-points) to 28 s (bands at 77 k-points) on 16 vCPUs (AMD EPYC), summing to 53 s."]}}